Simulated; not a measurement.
{"formula": "Bi2InGaO6", "space_group": "P2_1/c", "property": "band gap", "method": {"name": "HSE06, without phonons or spin–orbit coupling, but for the values that name the coupling", "program": "dft", "known_error": "In our tests on 56 compounds of Tl, Pb or Bi, HSE06 without spin–orbit coupling missed the measured gap by 0.5 eV on average, and was usually too wide."}, "notes": ["HSE06's band edges were sought on its k-mesh, at points where the ground state's bands lie at or near their edges, and where its own levels pointed to a narrower gap. So a place that symmetry doesn't fix is usually taken from those bands, and is only rough.", "The change that spin–orbit coupling makes to the gap is from HSE06 made self-consistent with it.", "In our tests on 16 gaps under 4 eV, HSE06 with the coupling was 0.2 eV narrower than measured on average, and it can be 1 eV narrower in an ionic crystal.", "Coordinates of k are in the reciprocal axes of the conventional cell."], "values": {"band_gap_eV": 3.98, "gap_type": "indirect", "valence_top_at": "near k = (0.17, 0.43, −0.21)", "conduction_bottom_at": "near k = (0.3, 0.01, −0.65)", "least_direct_gap_eV": 4.06, "least_direct_gap_at": "near k = (0.33, 0.01, −0.67)", "band_gap_with_spin_orbit_eV": 3.47, "least_direct_gap_with_spin_orbit_eV": 3.54}, "structure": {"cell": {"a": 5.47, "b": 5.849, "c": 9.618, "beta": 124.33}, "sites": [["Bi", "4e", 0.2329, 0.0464, 0.7425], ["In", "2a", 0, 0, 0], ["Ga", "2d", 0.5, 0, 0.5], ["O", "4e", 0.147, 0.1778, 0.4576], ["O", "4e", 0.2651, 0.7084, 0.4424], ["O", "4e", 0.3716, 0.0378, 0.2612]], "relaxed_in": "r²SCAN", "starting_structure": "a calculated one from the Alexandria database"}, "ground_state": {"method": "r²SCAN", "program": "dft", "energy_above_hull_meV_per_atom": 68, "band_gap_eV": 3.32, "band_gap_with_spin_orbit_eV": 2.82, "magnetic_order": "none"}, "run_times": {"this_property": ["HSE06 single point with band energies, 2 runs (20 atoms): 16 s (18 k-points, bands at 4 k-points) and 24 s (24 k-points, bands at 11 k-points) on 16 vCPUs.", "HSE06+SOC single point with band energies (20 atoms, 18 k-points, bands at 4 k-points): 80 s on 32 vCPUs (AMD EPYC).", "Together these used 53 vCPU-minutes."]}}